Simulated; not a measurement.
{"title": "HCl splitting its H–Cl bond, from starts over InCl and P, on bare InP(110) (after 1 HCl)", "sort": "a cation's further halogenation", "process": "chemical etching, by neutral molecules or atoms in a vacuum, with no ions, light or solvent", "equation": "*InCl + HCl(g) → *InCl–Cl + H (on 1 P), where Cl63 is shared with In50", "notation": "A star marks an atom that is bound to the rest of the solid, a dot a dangling bond, and (g) one molecule or atom in the gas. A cation is written with every halogen that touches it, shared ones included, and without its other anions, so that isn't its valence.", "surface": "bare InP(110). The surface had already been through *In + *P + HCl(g) → *In–Cl + *P–H. Each earlier step gave the lowest such product that a search found, whatever its barrier.", "molecules": ["HCl, hydrogen chloride"], "series": [{"series": "A molecule parts over two of the surface's atoms (the etchant: HCl; the proton's relay: none; the earlier steps: 1 × HCl on one cation; the atoms to which its halves are drawn: a cation and P)", "what_changes": "the surface and its site", "here": "bare InP(110); In and P"}, {"series": "A molecule parts over two of the surface's atoms (the etchant: HCl; the proton's relay: none; the surface: bare InP(110); the atoms to which its halves are drawn: In and P; the earlier steps' gas: HCl)", "what_changes": "the number of earlier steps on that atom", "here": "1"}, {"series": "A molecule parts over two of the surface's atoms (the etchant: HX; the proton's relay: none; the surface: bare InP(110); the earlier steps: 1 × HX on one In; the atoms to which its halves are drawn: In and P)", "what_changes": "the halogen X", "here": "Cl"}], "method": {"slab": "The slab was cut from the bulk crystal, with 5 atomic layers and a bare, relaxed back. The lowest 2 are held. For this record DFT relaxed all but the 24 held atoms of the slab's 62 (In₃₀P₃₀HCl), in a periodic cell of 12.49 by 11.77 Å at 90° (1.47 nm²) that is 25 Å high.", "dft": "Plane-wave PAW DFT, with a cutoff of 510 eV (around which the plane waves fade out), a 2×2 mesh of k-points shifted from Γ by 0.5 and 0.5 of a step, Gaussian smearing of 0.01 eV and a dipole correction. Each gas is one molecule in a box, at the same cutoff. Structures were converged on r²SCAN+rVV10's own forces, to 0.03 eV/Å unless a doubt says otherwise, by our optimiser, in which a learned potential only chooses the next point. Each energy is then a single point with a search for lower electronic states, magnetic ones included. The values in HSE06-D3(BJ), rev-vdW-DF2, RPBE and ωB97M-V are such single points on r²SCAN+rVV10's structures, and not those methods' own minima or saddles. RPBE has no dispersion term, so can put a state that dispersion binds, as it does a large adsorbed molecule, far too high.", "search": "Paths were searched with the potential PET-MAD (PET-MAD-S 1.6, learned from r²SCAN without spin), with D3(BJ) added. From 4 choices of reacting atoms it relaxed 103 poses with the bonds half made, tried to climb from 13 of them to saddles, and drove the bonds from 10 other starts, and found 7 paths, repeats included. The choices were of these sorts: over two bonded atoms; over two atoms that aren't bonded. 5 of the lowest paths were then tried in DFT. The record gives one that runs downhill from the gas if there is one, and otherwise the lowest, preferring those without side reactions. Each saddle has a negative curvature in DFT, and was followed down on both sides. A lower path, or another reaction altogether, may exist. Any barrier between the gas and the path's start wasn't searched for in DFT. Beside those counts, a second search from 25 new starts, with another learned potential, offered DFT two further paths. The path that is given came from it. DFT also relaxed an adsorbed form that was built from a like step's. That gave the adsorbed complex.", "zero_point_terms": "They are harmonic, from the vibrations of 10 atoms at and around the reacting bonds, with all the others held.", "warnings": "The optimiser's points go through the program's interface for dynamics, which can warn of a trajectory's energy whenever the search jumps to an unrelated structure. A real change of electronic state at a given structure shows against its single point, and is then listed as a doubt."}, "known_errors": ["This sort of step hasn't been checked against measurements. Where 17 saddles from the same search were set against experiments, mostly for small molecules on silicon and metals, r²SCAN+rVV10's energy from the gas was off by 0.38 eV on average (70% of their mean size), and too low in 16.", "In a random 44 steps with a whole barrier, a harder search from another seed moved that by a mean 0.04 eV (3%), and lowered no highest saddle by over 0.05 eV, but in two it found only a barrier 0.3 or 0.5 eV (5 or 48%) higher. Of eight with a partial or stray path, it lowered one by 1.05 eV (75% of those barriers' mean). Of 11 with no barrier, it gave a saddle in one. ", "Energies are electronic ones, extrapolated to no smearing, with no zero-point, thermal or entropy terms and no spin–orbit coupling. They hold for this slab and coverage, and the slab's size wasn't varied for this case.", "A surface that earlier steps prepared may not be in its lowest form. "], "doubts": ["Some of these results are doubtful; see the notes after them."], "reacting_bonds": {"mechanism_searched": "The molecule's Cl goes to In. Its H is drawn towards P, but may end elsewhere.", "site_and_mechanism": "over two bonded atoms", "bonds_to_form": ["In49–Cl63"], "bonds_to_break": ["Cl63–H64"], "pairs_that_the_search_drew_together": ["P59–H64"], "bonds_free_to_break_or_stay": ["In49–P59"]}, "outcome": "One saddle was found on the path. The path's end is barely a minimum, and would hardly last. In the adsorbed complex H64 is shared between the acid's own Cl63 and the surface's Cl61, at 1.57 and 1.56 Å, and Cl63 is also bonded to In51. That counts as adsorption, by a strong hydrogen bond. On its path the gas has already split at other atoms by the path's start, at -1.53 eV in r²SCAN+rVV10, and the way on to the named cation is uphill.", "values": [{"quantity": "barrier, for a later part of the step", "definition": "The energy of the saddle less that of the path's start.", "eV": {"r²SCAN+rVV10": 0.77, "HSE06-D3(BJ)": 0.91, "rev-vdW-DF2": 0.69, "RPBE": 0.64, "ωB97M-V": 0.84}, "agreement": "The slab's 4 methods with dispersion span 0.22 eV, or 29% of r²SCAN+rVV10's value.", "zero_point_term_to_add_eV": {"r²SCAN+rVV10": 0.0}}, {"quantity": "saddle's energy from the gas, for a later part of the step", "definition": "The energy of the saddle less that of the reactants apart. It's negative where the saddle lies below the gas's level.", "eV": {"r²SCAN+rVV10": -0.75, "HSE06-D3(BJ)": -0.65, "rev-vdW-DF2": -0.65, "RPBE": -0.33, "ωB97M-V": -0.71}, "agreement": "The slab's 4 methods with dispersion agree on the sign, and span 0.10 eV, or 13% of r²SCAN+rVV10's value. RPBE, without dispersion, has the same sign as r²SCAN+rVV10.", "zero_point_term_to_add_eV": {"r²SCAN+rVV10": 0.06}}, {"quantity": "reverse barrier, for a part of the step", "definition": "The energy of the saddle less that of the path's end.", "eV": {"r²SCAN+rVV10": 0.01, "HSE06-D3(BJ)": -0.02, "rev-vdW-DF2": 0.01, "RPBE": 0.08, "ωB97M-V": 0.0}, "agreement": "The slab's 4 methods with dispersion lie on both sides of zero, and span 0.03 eV.", "zero_point_term_to_add_eV": {"r²SCAN+rVV10": 0.0}}, {"quantity": "adsorption energy", "definition": "The energy of the adsorbed complex less that of the reactants apart. It's negative where the gas binds, before it reacts. Only places near the reacting sites were searched.", "eV": {"r²SCAN+rVV10": -0.89, "HSE06-D3(BJ)": -0.86, "rev-vdW-DF2": -0.77, "RPBE": -0.33, "ωB97M-V": -0.71}, "agreement": "The slab's 4 methods with dispersion agree on the sign, and span 0.18 eV, or 20% of r²SCAN+rVV10's value. RPBE, without dispersion, has the same sign as r²SCAN+rVV10.", "zero_point_term_to_add_eV": {"r²SCAN+rVV10": -0.01}}, {"quantity": "reaction energy", "definition": "The energy of the path's end less that of the reactants apart. It's negative where the step releases energy. The product is the minimum in which this path ends, and may not be the lowest.", "eV": {"r²SCAN+rVV10": -0.77, "HSE06-D3(BJ)": -0.63, "rev-vdW-DF2": -0.67, "RPBE": -0.41, "ωB97M-V": -0.71}, "agreement": "The slab's 4 methods with dispersion agree on the sign, and span 0.14 eV, or 18% of r²SCAN+rVV10's value. RPBE, without dispersion, has the same sign as r²SCAN+rVV10.", "zero_point_term_to_add_eV": {"r²SCAN+rVV10": 0.07}}], "notes": ["A separate search over sites and conformers found no product of this equation alone that lies more than 0.05 eV below this path's.", "No rate is given, since the barrier or the vibrations that were calculated don't support one."], "states": {"about": "All of these are r²SCAN+rVV10's, unless a key names another method. An atom's number is its place in the cell, and a bonded neighbour is any atom within about 1.3 times the sum of the covalent radii, which at a saddle can be a mere contact. Energies count from the surface before the step, with any arriving gas far away. An imaginary wavenumber is from DFT's curvature along a direction that the optimiser's model gave, so its size is a lower limit. Stiff vibrations are the harmonic ones above 1300 cm⁻¹, of the atoms around the reacting bonds alone. A slab's gap and edges are those of the whole thin slab at its k-points, surface states and underside included, so they aren't the material's own. Those points omit Γ, so they can overstate even the slab's gap, and serve only to compare states. Where a molecule has no bound empty level, its LUMO is a state of its box. The dipole is the whole cell's, and is positive where its positive end is on top.", "in_order": [{"state": "the surface before the step", "is": "a minimum", "lengths_Å": {"In49–P59": 2.52}, "stiff_vibrations_per_cm": [2399], "bonded_neighbours_Å": {"In49": "Cl61 2.38, P59 2.52, P43 2.55, P55 2.63", "P59": "In53 2.49, In49 2.52, In38 2.54"}, "bader_charges_e": {"In49": 1.14, "P59": -0.81}, "gap_eV": {"r²SCAN+rVV10": 1.9, "HSE06-D3(BJ)": 2.28}, "band_edges_from_the_vacuum_eV": {"r²SCAN+rVV10": {"highest_filled": -5.94, "lowest_empty": -4.04}, "HSE06-D3(BJ)": {"highest_filled": -6.16, "lowest_empty": -3.87}}, "dipole_e_Å": -0.24}, {"state": "the arriving gas", "is": "a molecule of HCl", "lengths_Å": {"Cl63–H64": 1.28}, "stiff_vibrations_per_cm": [2972], "bonded_neighbours_Å": {"Cl63": "H64 1.28", "H64": "Cl63 1.28"}, "bader_charges_e": {"Cl63": -0.29, "H64": 0.29}, "homo_lumo_gap_eV": {"r²SCAN+rVV10": 7.77, "HSE06-D3(BJ)": 8.29}}, {"state": "the adsorbed complex", "is": "a minimum off the path, the lowest that was found with the gas whole or only sharing its H, which may lie at another site", "energy_eV": -0.89, "lengths_Å": {"Cl63–H64": 1.57, "Cl63–In51": 2.57, "H64–Cl61": 1.56}, "stiff_vibrations_per_cm": [2404], "bonded_neighbours_Å": {"In51": "P57 2.50, P45 2.53, P55 2.57, Cl63 2.57", "Cl61": "H64 1.56, In49 2.58", "Cl63": "H64 1.57, In51 2.57", "H64": "Cl61 1.56, Cl63 1.57"}, "bader_charges_e": {"In51": 1.05, "Cl61": -0.54, "Cl63": -0.54, "H64": 0.42, "sum over the atoms from the gas": -0.12}, "gap_eV": {"r²SCAN+rVV10": 1.92, "HSE06-D3(BJ)": 2.31}, "dipole_e_Å": -0.1, "other_bonds_since_the_reactants": "In51–Cl63 and Cl61–H64 formed"}, {"state": "the path's start", "is": "a minimum", "energy_eV": -1.53, "lengths_Å": {"In49–Cl63": 4.59, "Cl63–H64": 3.0, "P59–H64": 1.41, "In49–P59": 2.57}, "stiff_vibrations_per_cm": [2418, 2418], "bonded_neighbours_Å": {"In49": "Cl61 2.35, P43 2.53, P55 2.57, P59 2.57", "P59": "H64 1.41, In53 2.53, In49 2.57, In38 2.59", "Cl63": "In50 2.43", "H64": "P59 1.41"}, "bader_charges_e": {"In49": 1.19, "P59": -0.14, "Cl63": -0.68, "H64": -0.45, "sum over the atoms from the gas": -1.13}, "gap_eV": {"r²SCAN+rVV10": 1.86, "HSE06-D3(BJ)": 2.27}, "dipole_e_Å": -0.43, "other_bonds_since_the_reactants": "In50–Cl63 formed"}, {"state": "the saddle", "is": "a saddle", "energy_eV": -0.75, "lengths_Å": {"In49–Cl63": 2.75, "Cl63–H64": 3.11, "P59–H64": 1.42, "In49–P59": 2.5}, "angles_deg": {"H64–Cl63–In49": 63, "P59–In49–Cl63": 86}, "imaginary_wavenumber_per_cm": 31, "stiff_vibrations_per_cm": [2405, 2406], "bonded_neighbours_Å": {"In49": "Cl61 2.34, Cl63 2.75, P55 2.50, P59 2.50", "P59": "H64 1.42, In49 2.50, In53 2.54, In38 2.58", "Cl63": "In50 2.64, In49 2.75", "H64": "P59 1.42"}, "bader_charges_e": {"In49": 1.31, "P59": -0.12, "Cl63": -0.68, "H64": -0.47, "sum over the atoms from the gas": -1.16}, "gap_eV": {"r²SCAN+rVV10": 1.91, "HSE06-D3(BJ)": 2.3}, "dipole_e_Å": -0.32, "other_bonds_since_the_reactants": "In50–Cl63 formed, and P43–In49 parted"}, {"state": "the path's end", "is": "a minimum", "energy_eV": -0.77, "lengths_Å": {"In49–Cl63": 2.58, "Cl63–H64": 3.27, "P59–H64": 1.42, "In49–P59": 2.52}, "stiff_vibrations_per_cm": [2392, 2393], "bonded_neighbours_Å": {"In49": "Cl61 2.34, Cl63 2.58, P55 2.52, P59 2.52", "P59": "H64 1.42, In49 2.52, In53 2.56, In38 2.59", "Cl63": "In49 2.58, In50 2.67", "H64": "P59 1.42"}, "bader_charges_e": {"In49": 1.33, "P59": -0.13, "Cl63": -0.66, "H64": -0.48, "sum over the atoms from the gas": -1.14}, "gap_eV": {"r²SCAN+rVV10": 1.88, "HSE06-D3(BJ)": 2.28}, "dipole_e_Å": -0.31, "other_bonds_since_the_reactants": "In50–Cl63 formed, and P43–In49 parted"}]}, "structures": {"about": "Positions in Å of the reacting groups and the atoms that hold them, with the vacuum along +z. The minima and saddles are r²SCAN+rVV10's. The slab is periodic in its plane, so two bonded atoms may be printed a cell apart.", "the path's start": "In38 2.14 3.03 12.41; P43 4.16 -1.49 12.47; In49 4.16 -0.08 14.57; In50 4.16 6.08 14.54; In53 -0.16 0.28 14.12; P55 6.24 1.41 14.42; P59 2.08 1.41 14.42; Cl61 4.17 -1.28 16.59; Cl63 4.16 4.23 16.13; H64 2.00 2.24 15.57", "the saddle": "In38 2.09 3.02 12.29; P43 4.16 -1.22 12.81; In49 4.16 1.20 15.38; In50 4.16 5.97 14.42; In53 -0.21 0.21 14.07; P55 6.45 1.60 14.44; P59 1.88 1.60 14.44; Cl61 4.16 0.01 17.40; Cl63 4.16 3.87 16.03; H64 1.42 2.58 15.35", "the path's end": "In38 2.10 3.01 12.31; P43 4.16 -1.23 12.79; In49 4.16 1.54 15.63; In50 4.16 6.04 14.39; In53 -0.19 0.23 14.09; P55 6.42 1.62 14.50; P59 1.91 1.62 14.50; Cl61 4.16 0.45 17.70; Cl63 4.16 4.06 16.18; H64 1.35 2.63 15.32"}, "notes_on_the_results": {"doubts": ["At the path's start Cl63–H64 parted already. No saddle was located for that, and one may lie higher."]}, "run_times": ["search for the lowest product with the learned potential PET-MAD and D3(BJ), 2 runs (62 to 64 atoms): 73 to 162 s each on 16 vCPUs (AMD EPYC, Intel Xeon).", "r²SCAN+rVV10 relaxation, with the learned potential PET-MAD choosing the steps, 10 runs (60 to 64 atoms): 28 to 132 s each on 16 vCPUs (AMD EPYC, AMD EPYC 9755, Intel Xeon).", "r²SCAN+rVV10 single point, with a search for lower electronic states, 13 runs (60 to 64 atoms): 65 to 224 s each on 16 vCPUs (AMD EPYC, AMD EPYC 9755, Intel Xeon).", "r²SCAN+rVV10 relaxation of a molecule in the DFT code, with the learned potential PET-MAD choosing the steps (2 atoms): 11 s on 8 vCPUs (AMD EPYC).", "r²SCAN+rVV10 single point of a molecule in the DFT code, with a search for lower electronic states (2 atoms): 14 s on 8 vCPUs (AMD EPYC).", "relaxations with the learned potential PET-MAD and D3(BJ) (62 atoms): 56 s on 8 vCPUs (Intel Xeon).", "search for the step's paths with the learned potential PET-MAD and D3(BJ) (64 atoms): 1,082 s on 16 vCPUs (Intel Xeon).", "starts for a second search with the learned potential PET-MAD and D3(BJ) (64 atoms): 142 s on 8 vCPUs (Intel Xeon).", "searches for saddles and their ends with a learned potential, and not DFT (64 atoms): 64 s on one shared H100.", "single points on a second search's paths with the learned potential PET-MAD and D3(BJ) (64 atoms): 56 s on 4 vCPUs (Intel Xeon).", "r²SCAN+rVV10 search for saddles and their ends in the DFT code, with the learned potential PET-MAD choosing the steps (64 atoms): 1,497 s on 16 vCPUs (Intel Xeon).", "rev-vdW-DF2 single point of a molecule in the DFT code, with a search for lower electronic states (2 atoms): 8 s on 8 vCPUs (AMD EPYC).", "RPBE single point of a molecule in the DFT code, with a search for lower electronic states (2 atoms): 5 s on 8 vCPUs (AMD EPYC).", "HSE06-D3(BJ) single point of a molecule in the DFT code, with a search for lower electronic states (2 atoms): 11 s on 8 vCPUs (AMD EPYC).", "ωB97M-V single point of a molecule in the DFT code, with a search for lower electronic states (2 atoms): 29 s on 8 vCPUs (AMD EPYC).", "rev-vdW-DF2 single point, with a search for lower electronic states, 2 runs (62 to 64 atoms): 65 to 133 s each on 16 vCPUs (AMD EPYC, AMD EPYC 9755).", "RPBE single point, with a search for lower electronic states, 2 runs (62 to 64 atoms): 62 to 93 s each on 16 vCPUs (AMD EPYC 9755, Intel Xeon).", "HSE06-D3(BJ) single point, with a search for lower electronic states, 2 runs (62 to 64 atoms): 19 to 21 s each on one H100.", "ωB97M-V single point, with a search for lower electronic states, 2 runs (62 to 64 atoms): 58 to 65 s each on one H100.", "rev-vdW-DF2 single points on 3 structures in the DFT code, with a search for lower electronic states (64 atoms): 182 s on 16 vCPUs (AMD EPYC).", "RPBE single points on 3 structures in the DFT code, with a search for lower electronic states (64 atoms): 229 s on 16 vCPUs (Intel Xeon).", "HSE06-D3(BJ) single points on 3 structures in the DFT code, with a search for lower electronic states (64 atoms): 53 s on one H100.", "ωB97M-V single points on 3 structures in the DFT code, with a search for lower electronic states (64 atoms): 166 s on one H100.", "r²SCAN+rVV10 force constants by finite differences in the DFT code, 5 runs (62 to 64 atoms): 679 to 1,540 s each on 16 vCPUs (AMD EPYC, AMD EPYC 9755, Intel Xeon).", "r²SCAN+rVV10 force constants by finite differences in the DFT code (2 atoms): 21 s on 8 vCPUs (AMD EPYC)."]}